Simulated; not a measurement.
{"formula": "SrY2Si3O10", "space_group": "P-1", "property": "point defect", "of": {"defect": "Zr on Y's site", "site": ["Y", "2i", 0.3406, 0.237, 0.6903]}, "method": {"name": "DD-RSH-CAM supercell at one k-point, with the atoms held where r²SCAN left them after a search in PBEsol, and corrected for its size", "program": "VASP 6.6.1, with our DFT code for the band gap and the permittivities, and pydefect 0.10.1 for the correction", "known_error": "Seventeen donors' levels were 0.19 eV from measured ones on average, but the six deeper than 0.1 eV were 0.4 off and the worst 1.7."}, "notes": ["Only the nearest neighbours are listed, so longer bonds may be left out.", "The remaining notes are on the crystal's structure and ground state.", "The gap in r²SCAN is typically 20 to 30% too narrow, by our tests."], "caution": "Some of these results are doubtful; see the notes after them.", "structure": {"cell": {"a": 6.763, "b": 6.901, "c": 9.281, "alpha": 72.31, "beta": 86.39, "gamma": 88.05}, "sites": [["Sr", "2i", 0.0977, 0.4057, 0.3179], ["Y", "2i", 0.3406, 0.237, 0.6903], ["Y", "2i", 0.3609, 0.7458, 0.9927], ["Si", "2i", 0.1651, 0.8583, 0.3319], ["Si", "2i", 0.1726, 0.2272, 0.0412], ["Si", "2i", 0.3791, 0.755, 0.6273], ["O", "2i", 0.0303, 0.2781, 0.618], ["O", "2i", 0.0329, 0.7088, 0.0371], ["O", "2i", 0.1153, 0.0855, 0.2195], ["O", "2i", 0.2397, 0.8859, 0.4883], ["O", "2i", 0.2698, 0.5445, 0.7169], ["O", "2i", 0.3184, 0.3994, 0.0656], ["O", "2i", 0.3226, 0.1029, 0.9546], ["O", "2i", 0.3308, 0.7427, 0.2506], ["O", "2i", 0.3862, 0.8945, 0.7404], ["O", "2i", 0.4116, 0.2929, 0.4482]], "relaxed_in": "r²SCAN", "starting_structure": "a measured one from the Crystallography Open Database"}, "values": {"host_band_gap_eV": 8.85, "stable_charges": null, "transition_levels": [{"charges": "+1/0", "above_valence_band_eV": 6.8, "below_conduction_band_eV": 2.05}, {"charges": "0/-2", "above_valence_band_eV": null, "below_conduction_band_eV": null}, {"charges": "-2/-3", "above_valence_band_eV": 8.8, "below_conduction_band_eV": 0.05}]}, "ground_state": {"method": "r²SCAN", "program": "our DFT code", "energy_above_hull_meV_per_atom": 0, "magnetic_order": "none"}, "notes_on_the_results": {"notes": ["Charges from +1 to −3 were calculated, in a supercell of 64 atoms whose images lie 9.5 Å apart. There, at one mean-value k-point, away from Γ, VASP relaxed 22 defect structures with PBEsol, and then, with r²SCAN, the best at each charge that the defect held. A relaxation stops, often at its first step in the second functional, once it is predicted to gain under 4 meV more in the first or 8 meV in the second, and that gain is counted. One that runs out of steps may have up to 50 meV left. The size correction (after Kumagai and Oba) uses a static permittivity of 8.7 to 11.2 by axis. Of two sites it is on the one that is lowest at a charge of +1, by 0.52 eV in PBEsol. Its other charges were started only there, and on another site its levels may differ.", "VASP then ran DD-RSH-CAM on five of the defect's structures and on the perfect cell, with the atoms held. Those are the states that were stable in r²SCAN or might become so, with any other spin that lay lowest in PBEsol but that neither of the two could hold, and the hybrid hasn't tested any other charge. The valence-band top is the perfect cell's highest level, moved by r²SCAN's step from its k-point to the true top, and the gap of 8.9 eV is DD-RSH-CAM's by our DFT code. DD-RSH-CAM's share of exact exchange falls from 100% at short range to 33% at long range, which is the inverse of the crystal's electronic permittivity, and is half way between at 0.3 Å.", "At a charge of −1 it was run only without spin, between two states that have spin. So a lower state there may have been missed, and the level that skips it isn't settled.", "As the Fermi level rises through the gap, the defect's charge seems to go from +1 to 0, then −2, then −3. (+1/0) lies 6.80 eV above the valence-band top and 2.05 eV below the conduction-band bottom. (0/−2) isn't settled, and came out 8.11 eV above the valence-band top and 0.75 eV below the conduction-band bottom. It takes more than one electron at once (negative U), and there the charge −1 lies 0.15 eV higher. (−2/−3) lies 8.80 eV above the valence-band top and 0.05 eV below the conduction-band bottom.", "Counting from the valence-band top, the study from r²SCAN's energies, in HSE06's gap of 6.8 eV, has (+1/0) at 5.49 eV; (0/−1) at 6.25 eV; (−1/−2) at 6.35 eV. That puts (+1/0) 1.33 eV, (0/−1) 0.57 eV and (−1/−2) 0.46 eV below HSE06's conduction-band bottom.", "At a charge of +1, it has 6 O at 2.03 to 2.19 Å, where Y had 6 O at 2.19 to 2.34 Å. At a charge of 0, with one unpaired electron and 92% of the atoms' spin on one Zr, it has 6 O at 2.13 to 2.31 Å, where Y had 6 O at 2.19 to 2.34 Å. At a charge of −2, with one unpaired electron and 85% of the atoms' spin on one Zr, it has 6 O at 2.10 to 2.45 Å, where Y had 6 O at 2.19 to 2.34 Å, and lies 0.4 Å off the site. At a charge of −3, it has 5 O at 2.08 to 2.45 Å, where Y had 6 O at 2.19 to 2.34 Å (of which 1 O is now 2.56 Å away), and lies 0.6 Å off the site, and one O atom has moved 0.8 Å away from the defect's site.", "Where Zr has a partly filled d or f shell, its levels are less sure, since its structures and spins come from semilocal functionals, and a hybrid too can misplace such a shell. That near the conduction-band bottom, and at so high a charge, (−2/−3) may not lie in the gap at all, given the error of the correction for the cell's size.", "In the study in r²SCAN, the last electron at a charge of −3 is bound hardly more deeply, if at all, than one that traps itself in the perfect crystal, which gains 0.49 eV with its self-interaction avoided. So it may belong or pass to the host, and that charge may not be stable. In our tests on nine oxides of Zn, Cd or main-group metals, DD-RSH-CAM's gap was always wider than the measured one, by 0.7 eV on average. So this gap may be too wide, and levels may lie nearer one edge or both than is given."]}, "run_times": {"this_property": ["Our DFT code, r²SCAN DFPT permittivity and Born charges with their ground state (32 atoms, 24 k-points, further k-points of its own for the field's response): 33 s on 16 vCPUs (AMD EPYC).", "Our DFT code, RPA@r²SCAN dielectric matrix at one q-point with its ground state (32 atoms, 2 k-points, 1,718 empty bands, 150 eV screening cutoff): 70 s on 16 vCPUs (AMD EPYC).", "Our DFT code, DD-RSH-CAM single point (32 atoms, 18 k-points): 2.8 min on 16 vCPUs (AMD EPYC).", "Our DFT code, DD-RSH-CAM's screened stand-in single point with band energies (32 atoms, 18 k-points, bands at 1 k-point): 3.4 min on 16 vCPUs (AMD EPYC).", "Our DFT code, r²SCAN single point (32 atoms, 24 k-points): 6 s on 16 vCPUs (AMD EPYC).", "Our DFT code, HSE06 single point with band energies (32 atoms, 18 k-points, bands at 1 k-point): 2.8 min on 16 vCPUs (AMD EPYC).", "Our DFT code, r²SCAN single point with band energies (32 atoms, 54 k-points, bands at 4 k-points): 13 s on 16 vCPUs (Intel Xeon).", "Our DFT code, r²SCAN DFPT Γ-point phonons, permittivity and Born charges with their ground state (32 atoms, 24 k-points, further k-points of its own for the field's response): 86 s on 16 vCPUs (AMD EPYC).", "pydefect, finite-size charge corrections, 27 runs: 2 to 4 s each on 4 vCPUs, summing to 60 s.", "Its runs, timed or not, include those on the perfect crystal, and the semilocal search for the defect's structures."]}}